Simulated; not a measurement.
{"formula": "YbPb3", "space_group": "Pm-3m", "property": "Bader charges", "method": {"name": "r²SCAN, with Bader's analysis of the density", "program": "our DFT code", "known_error": "In our tests on over 100 crystals, our DFT code's and VASP's mean charges of an element differed by 0.01 e in the median, and by about 0.3 e at most, in perchlorates, where our DFT code's match a calculation with all the electrons."}, "notes": ["A Bader charge is not an oxidation state: in a salt it's usually smaller, and in an alloy it also counts how the atoms share the space.", "Our own script averages the atoms' charges, and gives any maximum of the density on a bond between two like atoms of a non-metal or metalloid to those atoms.", "Electrons between the atoms, as in an electride, count as an atom's unless the density has a maximum there.", "The values leave out spin–orbit coupling.", "The remaining notes are on the crystal's structure and ground state.", "r²SCAN binds trivalent Yb too weakly, by about 0.6 eV for each Yb atom beyond its usual error, and divalent YbCl₂ by 0.4, in our tests against measurement. It also puts Yb's filled 4f levels too high, which narrows the gap of a compound of divalent Yb or closes it."], "caution": "The crystal's structure or ground state is in some doubt; see the notes after the results.", "structure": {"cell": {"a": 4.866}, "sites": [["Yb", "1a", 0, 0, 0], ["Pb", "3c", 0, 0.5, 0.5]], "relaxed_in": "r²SCAN", "starting_structure": "a measured one from the Crystallography Open Database"}, "values": {"mean_charges_e": {"Yb": 1.31, "Pb": -0.44}, "mean_basin_volumes_Å3": {"Yb": 18.9, "Pb": 32.1}}, "ground_state": {"method": "r²SCAN", "program": "our DFT code", "energy_above_hull_meV_per_atom": 0, "magnetic_order": "none"}, "notes_on_the_results": {"notes": ["The remaining notes are on the crystal's structure and ground state.", "Spin–orbit coupling takes the ground state's density of states at the Fermi level from 0.27 to 0.59 per eV per atom. So large a change may come from a sharp peak, and is then unreliable."]}, "run_times": {"this_property": ["Our DFT code, r²SCAN single point with Bader charges (4 atoms, 2,048 k-points): 15 s on 4 vCPUs (AMD EPYC)."]}}